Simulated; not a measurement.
{"material": "amorphous SiO₂/largely crystalline HfO₂ with an oxide layer of Ho, at 3.6×10¹⁴ cations/cm²", "family": "thinner and thicker dipole layers between amorphous silica and largely crystalline hafnia", "design": {"dopant": "Ho", "codopant": null, "share": 50, "cations": 4}, "added_cations_1e14_per_cm2": {"Ho": 3.63}, "method": "Learned potentials made this structure. NEP89 quenched the two films, and PET-MAD relaxed them, and then, with every mass set to 25 u, melted the middle of the stack at 5000 K, held it at 3200 K for 4.5 ps, cooled it to 1400 K in 9 ps and then to 100 K, and relaxed it. r²SCAN in our DFT code at 500 eV (PAW, Γ point, dipole correction) then relaxed it for up to 12 steps, towards 0.12 eV/Å. Atoms tagged 0 stayed where the potentials put them, and those tagged 2 moved as one body. The undoped stacks' and crystalline oxides' values were calculated beforehand in our DFT code, with the same PAW files. A threshold shift is the vacuum step of a blank, which is the same stack with a layer of HfO₂, less this stack's. The learned potential is poor for open 4f shells, so it melted Y in place of Ho, and only the DFT relaxation tells the two apart. There Ho is trivalent, with its 4f electrons held in the core, so their levels are left out of the gap. The blank's layer has as many cations as this one. What HSE06 adds to the blank is taken from a blank with eight. No cell was tested for whether bonds still join the silica to the hafnia.", "check_against_measurements": "At this dose the method failed its check. With La, Al and Y, mean shifts from the blank were 0.165 V off, where predicting no shift gives 0.166, though the three came out in the measured order. From the stack with no layer, which wasn't the check's zero, they were 0.05 V off. The measured values were interpolated or scaled from other doses, and the other elements and quantities are unchecked at this one. No measured shift was compared for Ho.", "limits": "There is no silicon channel, gate metal or fixed charge, and the layer was put at the interface by hand. The potentials have no explicit long-range electrostatics. PET-MAD's energies favour large dipoles more than r²SCAN's do, so it probably exaggerates differences between layers. The slab's free faces can set its gap. The melt's height is fixed by an assumed volume for each oxide, which the added thickness mostly repeats.", "note": "This is one small glass. Its step scatters from glass to glass by 0.6 to 1.2 V, depending on the layer, so only the mean of many is a prediction. A state's shares are as our DFT code divides it among the atoms, and another division would give other shares.", "caution": "Some of these results are doubtful; see the notes after them.", "zero_of_the_shifts": "The blank only adds HfO₂ to HfO₂, which should shift nothing, yet its vacuum step lies 0.21 ± 0.05 V from that of the stack with no layer, for an unknown cause. So the zero of these shifts is unsure by about that much, and those from the blank were mostly more negative than the measured ones. This layer's mean shift is negative from the blank and positive from the stack with no layer, so the calculation doesn't show which way it moves a threshold.", "threshold_shift_of_all_cells_V": {"mean": -0.063, "standard_error": 0.062, "cells": 128, "mean_from_the_stack_with_no_layer": 0.15}, "r2SCAN": {"vacuum_step_hafnia_less_silica_eV": -1.208, "slab_gap_eV": 4.118, "highest_filled_state_shares": {"O": 0.94, "Si": 0.01, "Hf": 0.03, "Ho": 0.02}, "lowest_empty_state_shares": {"O": 0.42, "Si": 0.0, "Hf": 0.57, "Ho": 0.02}, "threshold_shift_V": -0.254, "largest_force_left_eV_per_angstrom": 0.102, "dopants": {"Ho": {"effective_coordination_number": 5.06, "oxygen_bond_angstrom": 2.262, "share_of_its_oxygens_on_Si": 0.56, "share_of_its_oxygens_on_Hf": 0.62}}, "Si_O_Si_bridges": 44, "oxygens_on_one_Si": 8, "O_O_bonds": 0}, "structure_from_the_learned_potentials": {"cell_angstrom": [10.5, 10.5, 28.0], "elements": "O Si O Si O O Si Si O Si O Si O O O O Si O O O O Si Si O O O Si O O O O O Si O O O O Si O O O O Si O O Si Si Si O O O Si O O Si O O O O O O Si Si O O O O O Si Si Si Si O O O O O Hf O Hf O Hf O O O O Hf O O O Hf O O O Hf Hf O O O O O Hf O O O Hf O O O O O Hf Hf Hf Hf Hf Hf O O Hf O O O O Hf Hf O Hf O O Hf O Hf O O O O Hf Hf Hf O O O O O Ho O Ho O O O O Ho Ho", "tags": "1100011110000011101010000110011010101000100101000000110010011111111111001212111211112212122112111112212212221221121221222122121222221111221212111111111111", "positions_angstrom": [[10.326, 0.738, 12.324], [6.576, 2.262, 11.236], [5.775, 4.204, 5.633], [0.482, 7.724, 6.276], [7.397, 4.171, 7.643], [2.22, 3.824, 10.104], [5.149, 0.023, 10.305], [4.829, 7.094, 12.573], [5.813, 3.471, 11.931], [7.151, 4.893, 6.196], [1.87, 5.605, 8.512], [2.647, 4.184, 8.522], [4.549, 8.046, 6.534], [10.038, 4.964, 7.508], [6.844, 2.564, 9.689], [7.08, 5.425, 10.98], [6.333, 6.571, 10.034], [0.224, 9.252, 5.732], [7.543, 7.692, 9.847], [6.677, 8.81, 7.647], [5.531, 1.036, 11.491], [1.114, 0.074, 6.185], [10.056, 5.0, 5.877], [2.691, 8.866, 8.437], [0.391, 0.531, 7.553], [1.29, 5.132, 12.298], [2.435, 5.437, 13.412], [0.072, 7.45, 7.852], [1.223, 1.496, 5.403], [10.466, 5.515, 10.06], [2.192, 0.527, 13.018], [8.544, 4.627, 5.372], [2.956, 9.851, 9.688], [0.797, 4.043, 5.396], [0.796, 8.798, 12.71], [3.434, 2.932, 5.688], [6.63, 10.152, 9.782], [5.918, 7.465, 7.165], [4.088, 4.281, 7.787], [10.306, 6.548, 5.394], [3.256, 6.741, 12.913], [8.363, 1.619, 7.738], [0.286, 5.98, 8.532], [10.378, 3.208, 11.347], [2.669, 10.062, 6.238], [6.665, 4.75, 12.522], [9.507, 0.617, 8.36], [7.537, 9.067, 8.993], [5.611, 6.534, 8.458], [2.092, 7.518, 6.224], [8.942, 9.605, 8.465], [4.738, 3.371, 6.59], [8.052, 1.877, 11.854], [9.727, 1.192, 9.844], [7.131, 2.637, 8.127], [1.788, 3.089, 7.65], [7.523, 4.008, 13.675], [5.706, 2.26, 7.361], [6.842, 6.506, 6.228], [3.436, 4.178, 13.469], [4.004, 0.57, 9.222], [9.598, 1.8, 11.318], [3.796, 3.065, 14.575], [5.072, 6.999, 10.95], [2.427, 2.888, 15.458], [4.084, 9.374, 10.817], [5.135, 8.504, 13.216], [1.592, 10.173, 10.493], [1.149, 10.218, 12.077], [0.883, 4.418, 10.91], [1.808, 2.898, 6.012], [3.081, 8.616, 6.872], [2.193, 2.922, 18.257], [2.073, 9.106, 22.624], [9.062, 2.939, 18.788], [5.573, 9.104, 22.62], [3.877, 8.38, 16.922], [0.35, 7.007, 18.52], [5.562, 8.067, 18.713], [3.824, 2.707, 22.186], [4.536, 1.787, 13.959], [3.781, 1.718, 18.562], [9.743, 9.751, 15.097], [3.798, 5.382, 17.011], [3.826, 4.176, 20.795], [7.326, 4.175, 20.804], [5.697, 4.51, 17.213], [2.082, 6.663, 22.568], [9.131, 8.158, 18.657], [0.323, 4.179, 20.807], [7.323, 2.702, 22.19], [0.502, 0.514, 17.0], [5.708, 0.344, 18.85], [9.073, 6.662, 22.575], [3.832, 6.911, 18.46], [0.35, 1.841, 18.477], [3.747, 0.459, 17.07], [7.353, 8.591, 16.957], [1.954, 5.556, 18.799], [2.077, 3.855, 22.616], [7.327, 1.45, 20.604], [5.559, 9.614, 17.146], [3.832, 6.704, 20.61], [0.316, 1.453, 20.609], [2.142, 8.099, 18.798], [5.576, 5.294, 21.092], [0.321, 9.425, 20.81], [7.326, 6.703, 20.613], [7.35, 5.737, 17.03], [3.822, 9.424, 20.803], [9.071, 3.854, 22.624], [9.025, 4.416, 17.37], [1.819, 4.503, 16.805], [3.825, 7.956, 22.196], [2.18, 9.567, 17.353], [0.323, 7.958, 22.203], [9.073, 5.294, 21.1], [2.051, 0.398, 19.015], [5.575, 1.41, 22.556], [7.324, 7.955, 22.2], [3.822, 1.45, 20.604], [9.119, 0.379, 18.894], [7.326, 9.422, 20.806], [5.575, 6.66, 22.569], [9.115, 9.658, 17.082], [0.322, 2.706, 22.194], [0.102, 3.204, 16.789], [5.574, 0.038, 21.087], [0.326, 6.705, 20.618], [9.071, 9.106, 22.628], [2.072, 0.042, 21.093], [5.571, 3.852, 22.616], [7.352, 7.146, 18.511], [2.095, 9.636, 15.233], [5.052, 3.536, 15.545], [9.086, 5.611, 18.997], [2.072, 1.414, 22.56], [9.072, 0.042, 21.094], [7.396, 1.741, 18.442], [2.076, 5.295, 21.094], [5.459, 2.868, 18.392], [9.07, 1.412, 22.567], [7.723, 0.713, 16.782], [5.555, 5.57, 18.968], [7.4, 3.222, 16.798], [4.056, 10.128, 13.991], [5.741, 10.46, 15.351], [0.679, 8.02, 14.698], [0.462, 8.371, 16.938], [0.113, 5.723, 16.91], [5.758, 5.908, 13.207], [1.727, 5.765, 14.851], [0.753, 0.872, 14.812], [6.657, 2.066, 14.912]]}, "structure_after_r2SCAN": {"cell_angstrom": [10.5, 10.5, 28.0], "elements": "O Si O Si O O Si Si O Si O Si O O O O Si O O O O Si Si O O O Si O O O O O Si O O O O Si O O O O Si O O Si Si Si O O O Si O O Si O O O O O O Si Si O O O O O Si Si Si Si O O O O O Hf O Hf O Hf O O O O Hf O O O Hf O O O Hf Hf O O O O O Hf O O O Hf O O O O O Hf Hf Hf Hf Hf Hf O O Hf O O O O Hf Hf O Hf O O Hf O Hf O O O O Hf Hf Hf O O O O O Ho O Ho O O O O Ho Ho", "tags": "1100011110000011101010000110011010101000100101000000110010011111111111001212111211112212122112111112212212221221121221222122121222221111221212111111111111", "positions_angstrom": [[10.512, 0.919, 12.275], [6.631, 2.302, 11.253], [5.775, 4.204, 5.633], [0.482, 7.724, 6.276], [7.397, 4.171, 7.643], [2.238, 3.844, 10.105], [5.18, 0.051, 10.309], [5.031, 7.345, 12.464], [5.949, 3.55, 11.959], [7.151, 4.893, 6.196], [1.87, 5.605, 8.512], [2.647, 4.184, 8.522], [4.549, 8.046, 6.534], [10.038, 4.964, 7.508], [6.838, 2.545, 9.688], [7.127, 5.42, 10.818], [6.435, 6.613, 9.939], [0.224, 9.252, 5.732], [7.694, 7.646, 9.724], [6.677, 8.81, 7.647], [5.55, 1.084, 11.506], [1.114, 0.074, 6.185], [10.056, 5.0, 5.877], [2.691, 8.866, 8.437], [0.391, 0.531, 7.553], [1.414, 5.273, 12.24], [2.637, 5.75, 13.206], [0.072, 7.45, 7.852], [1.223, 1.496, 5.403], [10.477, 5.574, 10.067], [2.472, 0.898, 12.739], [8.544, 4.627, 5.372], [3.004, 9.922, 9.619], [0.797, 4.043, 5.396], [1.164, 9.074, 12.652], [3.434, 2.932, 5.688], [6.658, 10.101, 9.861], [5.918, 7.465, 7.165], [4.088, 4.281, 7.787], [10.306, 6.548, 5.394], [3.432, 7.01, 12.603], [8.363, 1.619, 7.738], [0.286, 5.98, 8.532], [10.386, 3.327, 11.339], [2.669, 10.062, 6.238], [6.802, 4.905, 12.392], [9.507, 0.617, 8.36], [7.537, 9.067, 8.993], [5.611, 6.534, 8.458], [2.092, 7.518, 6.224], [8.942, 9.605, 8.465], [4.738, 3.371, 6.59], [8.113, 1.917, 11.852], [9.733, 1.252, 9.826], [7.131, 2.637, 8.127], [1.788, 3.089, 7.65], [7.78, 4.264, 13.49], [5.706, 2.26, 7.361], [6.842, 6.506, 6.228], [3.688, 4.531, 13.275], [4.127, 0.564, 9.131], [9.661, 1.889, 11.29], [4.081, 3.532, 14.477], [5.313, 7.276, 10.859], [2.719, 3.425, 15.35], [4.051, 9.474, 10.836], [5.337, 8.73, 13.151], [1.647, 10.396, 10.339], [1.38, 10.49, 11.958], [0.928, 4.504, 10.908], [1.808, 2.898, 6.012], [3.081, 8.616, 6.872], [2.631, 3.648, 18.062], [2.512, 9.88, 22.384], [9.455, 3.678, 18.568], [6.012, 9.878, 22.38], [4.303, 9.074, 16.687], [0.768, 7.74, 18.31], [5.989, 8.802, 18.476], [4.263, 3.48, 21.946], [4.759, 2.196, 13.949], [4.216, 2.437, 18.323], [10.164, 10.335, 14.936], [4.215, 6.097, 16.766], [4.265, 4.95, 20.556], [7.764, 4.948, 20.564], [6.098, 5.213, 16.94], [2.521, 7.437, 22.329], [9.54, 8.896, 18.463], [0.762, 4.953, 20.568], [7.761, 3.476, 21.951], [0.935, 1.246, 16.746], [6.129, 1.091, 18.641], [9.511, 7.436, 22.336], [4.268, 7.634, 18.212], [0.772, 2.574, 18.235], [4.222, 1.157, 16.837], [7.795, 9.268, 16.742], [2.367, 6.291, 18.557], [2.516, 4.628, 22.376], [7.766, 2.223, 20.365], [6.006, 10.31, 16.917], [4.27, 7.478, 20.37], [0.754, 2.227, 20.37], [2.593, 8.827, 18.585], [6.015, 6.067, 20.852], [0.76, 10.198, 20.571], [7.765, 7.476, 20.374], [7.756, 6.444, 16.759], [4.261, 10.198, 20.564], [9.51, 4.627, 22.384], [9.419, 5.139, 17.147], [2.213, 5.202, 16.607], [4.263, 8.729, 21.957], [2.629, 10.283, 17.145], [0.762, 8.731, 21.964], [9.512, 6.068, 20.86], [2.487, 1.138, 18.77], [6.013, 2.184, 22.316], [7.762, 8.728, 21.96], [4.261, 2.223, 20.365], [9.552, 1.139, 18.636], [7.764, 10.195, 20.566], [6.014, 7.434, 22.33], [9.526, 10.359, 16.904], [0.76, 3.48, 21.954], [0.516, 3.966, 16.647], [6.013, 0.812, 20.847], [0.764, 7.479, 20.379], [9.51, 9.879, 22.388], [2.51, 0.815, 20.853], [6.01, 4.626, 22.377], [7.768, 7.847, 18.264], [2.49, 10.19, 15.031], [5.356, 4.07, 15.391], [9.503, 6.357, 18.755], [2.51, 2.188, 22.321], [9.51, 0.816, 20.854], [7.787, 2.487, 18.219], [2.515, 6.069, 20.854], [5.875, 3.616, 18.177], [9.508, 2.185, 22.327], [7.993, 1.364, 16.575], [6.004, 6.302, 18.702], [7.802, 3.91, 16.561], [4.403, 10.538, 13.75], [6.143, 10.897, 15.028], [1.021, 8.519, 14.67], [0.881, 9.133, 16.811], [0.506, 6.508, 16.654], [5.946, 6.115, 13.061], [2.058, 6.208, 14.664], [1.175, 1.389, 14.553], [6.926, 2.557, 14.786]]}, "notes_on_the_results": {"known_limit": "Where our DFT code holds a lanthanide's 4f shell in the core, it uses pslibrary's PAW files with an added f projector. That projector was set by agreement with VASP, so a repeat in VASP isn't wholly independent. "}, "run_times": ["melt and quench of 2 cells with the learned potential PET-MAD, 64 runs (154 atoms): 1,901 to 5,498 s each on 4 vCPUs (AMD EPYC, Intel Xeon).", "r²SCAN relaxation in our DFT code, 128 runs (154 atoms): 103 to 530 s each on 16 vCPUs (AMD EPYC, Intel Xeon).", "HSE06 single point in our DFT code, 4 runs (154 atoms): 610 to 1,066 s each on 16 vCPUs (AMD EPYC, Intel Xeon)."]}